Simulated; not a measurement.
{"formula": "ZnCrO4", "space_group": "Cmcm", "property": "effective masses", "method": {"name": "r²SCAN without spin–orbit coupling or phonons, as the bare bands' conductivity masses, averaged over each edge's carriers at 300 K", "program": "The DFT code and BoltzTraP2 26.3.1", "known_error": "In our tests against HSE06 with spin–orbit coupling, r²SCAN's mean masses were 8% off for the electrons of 12 semiconductors and 13% off for the holes of nine, which were mostly too light."}, "notes": ["A carrier's mass is the harmonic mean over directions.", "The distance to the next band is the least at one k-point, among the states within 0.1 eV of the edge.", "Coordinates of k are in the reciprocal axes of the conventional cell.", "The remaining notes are on the crystal's structure and ground state.", "The gap in r²SCAN is typically 20 to 30% too narrow, by our tests."], "values": {"electron_mass_mₑ": 2.3, "electron_masses_by_direction_mₑ": {"along b": 1.5, "along c": 2.2, "along a": 5.7}, "electron_density_of_states_mass_mₑ": 2.7, "effective_density_of_conduction_states_at_300_K_per_cm3": 1.1e+20, "conduction_bottom_at": "zone-boundary point k = (0, 1, 0)", "distance_to_the_next_conduction_band_eV": 0.18, "hole_mass_mₑ": 1.6, "hole_masses_by_direction_mₑ": {"along a": 1.5, "along c": 1.7, "along b": 1.7}, "hole_density_of_states_mass_mₑ": 1.5, "effective_density_of_valence_states_at_300_K_per_cm3": 4.6e+19, "valence_top_at": "zone-boundary point k = (0, 1, 0)", "distance_to_the_next_valence_band_eV": 0.08}, "structure": {"cell": {"a": 5.503, "b": 8.281, "c": 6.279}, "sites": [["Zn", "4a", 0, 0, 0], ["Cr", "4c", 0, 0.3587, 0.25], ["O", "8f", 0, 0.2461, 0.0412], ["O", "8g", 0.2481, 0.974, 0.25]], "relaxed_in": "r²SCAN", "starting_structure": "a calculated one from the Materials Project"}, "ground_state": {"method": "r²SCAN", "program": "dft", "energy_above_hull_meV_per_atom": 0, "magnetic_order": "none"}, "run_times": {"this_property": ["r²SCAN single point with band energies (12 atoms, 60 k-points, bands at 69 k-points): 9 s on 4 vCPUs (AMD EPYC).", "r²SCAN single point with band energies, 4 runs (12 atoms, 60 k-points): from 5 s (bands at 272 k-points) to 11 s (bands at 320 k-points) on 16 vCPUs (AMD EPYC), summing to 30 s.", "BoltzTraP2, band interpolation and Boltzmann transport (12 atoms, 6 bands, 453 irreducible k-points): 8 s on 4 vCPUs (AMD EPYC).", "Together these used 9.1 vCPU-minutes."]}}